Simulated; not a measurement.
{"formula": "WS2", "space_group": "P6_3/mmc", "property": "a dopant's or impurity's charge states, levels and formation energy", "of": {"defect": "Na on W's site"}, "series": ["Guests on W's site in WS2 (P6_3/mmc)", "Na on W's site in different crystals"], "results": {"r²SCAN+rVV10": {"method": {"name": "r²SCAN+rVV10 supercell at one k-point, searched from several starting structures in PBEsol, corrected for its size, and set against HSE06's band edges, with the energies of the states that are stable or nearly so from a larger supercell of 114 atoms at four k-points", "program": "VASP 6.6.1 for the supercells and the alignment of the band edges, and our DFT code for the host's permittivities, gap in HSE06 and competing phases, with our own scripts for the search, the relaxations and the size correction", "known_error": "As it's run here, against 16 measured levels of s and p elements on a site (12 in Si or Ge), this method was 0.09 eV off on average, or 7% of the gap (34% at worst), where guessing mid-gap is 31% off. That passed our mark. It gave no value for 2 more. The tests of the method as it's run here weren't blind: the calculation, and our rules for which values count, were refined after results on those cases had been seen, though nothing was fitted to them. Formation energies were checked only for 8 interstitial 3d metals in Si, and were 0.43 eV (16%) from measured ones on average, and mostly too low.", "formation_energies": "They are VASP's, all raised by 0.04 eV, which is our DFT code's difference from it on single points at a charge of −1, each with its own elements. That is because VASP's PAW files here are lighter."}, "values": {"host_band_gap_in_HSE06_eV": 1.58, "stable_charges": [0, -1, -2, -3], "transition_levels": [{"charges": "0/-1", "above_valence_band_eV": 0.27, "below_conduction_band_eV": 1.31}, {"charges": "-1/-2", "above_valence_band_eV": 0.87, "below_conduction_band_eV": 0.71}, {"charges": "-2/-3", "above_valence_band_eV": 1.32, "below_conduction_band_eV": 0.26}], "formation_energy_with_fermi_level_at_valence_band_top_eV": {"0": 4.45, "-1": 4.71, "-2": 5.58, "-3": 6.89, "-4": 9.23}, "formation_energy_with_fermi_level_in_mid_gap_eV": 3.92, "growth_for_these_energies": {"favours_the_defect": "most", "chemical_potentials_from_elements_at_0_K_eV": {"Na": -1.89, "W": -2.49}, "in_equilibrium_with": ["solid NaS₂ from the Materials Project"]}, "unpaired_electrons": {"0": 1, "-1": null, "-2": 1, "-3": null}, "capture_of_a_carrier": {"check_of_the_relaxation_energy": {"method": "r²SCAN+rVV10 in VASP, on its own structures, corrected for each cell's size", "in_the_first_supercell_at_one_k_point_eV": 0.05, "in_114_atoms_with_four_k_points_eV": 0.04}, "charge_before": -2, "captures": "hole", "zero_phonon_line_eV": 0.87, "relaxation_energy_eV": 0.05, "mean_phonon_energy_meV": null, "huang_rhys_factor": null, "classical_barrier_to_nonradiative_capture_eV": null, "emission_peak_if_radiative_eV": 0.82, "emission_width_at_300_K_eV": 0.12}}, "bader_charges": {"method": "Bader's partition of r²SCAN+rVV10's density in our DFT code, on VASP's structures and spins, in units of e. They are usually much smaller than formal charges.", "by_the_cell's_charge": {"0": {"guest": 0.81, "atom_that_it_replaces": 1.46, "nearest_neighbours": [{"element": "S", "count": 6, "mean_charge": -0.73, "in_the_perfect_crystal": -0.73}]}, "−1": {"guest": 0.81, "atom_that_it_replaces": 1.46, "nearest_neighbours": [{"element": "S", "count": 6, "mean_charge": -0.77, "in_the_perfect_crystal": -0.73}]}, "−2": {"guest": 0.81, "atom_that_it_replaces": 1.46, "nearest_neighbours": [{"element": "S", "count": 6, "mean_charge": -0.81, "in_the_perfect_crystal": -0.73}]}, "−3": {"guest": 0.81, "atom_that_it_replaces": 1.46, "nearest_neighbours": [{"element": "S", "count": 6, "mean_charge": -0.84, "in_the_perfect_crystal": -0.73}]}}}, "second_code": {"method": "Our DFT code repeated the stable states in r²SCAN+rVV10 as single points on VASP's structures and spins, with its own PAW files and its own energies of the elements. It then searched each for a lower electronic state, with the spin free and the atoms held. The structures, the band edges, any change in a larger supercell and any hydrogen-like estimate are taken from the first calculation, so those aren't checked.", "levels_above_valence_band": {"(0/−1)": {"VASP_eV": 0.27, "dft_eV": 0.25, "difference_as_percent_of_the_gap": -0.8}, "(−1/−2)": {"VASP_eV": 0.87, "dft_eV": 0.86, "difference_as_percent_of_the_gap": -0.6}, "(−2/−3)": {"VASP_eV": 1.32, "dft_eV": 1.3, "difference_as_percent_of_the_gap": -0.9}}, "formation_energy_from_the_elements_in_mid_gap": {"VASP_eV": 4.48, "dft_eV": 4.52, "difference_as_percent": 0.8}, "search_by_charge": {"0": "It found no state more than 0.05 eV lower.", "−1": "It found no state more than 0.05 eV lower.", "−2": "It found no state more than 0.05 eV lower.", "−3": "It found no state more than 0.05 eV lower."}}, "g0w0": {"method": "Our DFT code ran G₀W₀ from r²SCAN, without spin–orbit coupling, on the host's own cell, with a k-mesh of 5×5×2, and on the defect's closed shells, with the supercell's 54 sites and one k-point. A closed shell's quasiparticle gives the level with the atoms held, and our own code corrects that for the cell's size, taking its charge as a point. It also adds the change that treating the layers as dielectric slabs makes to r²SCAN+rVV10's level in that cell. VASP's energy of the relaxation that follows is added where an electron leaves, and subtracted where one arrives. A level that takes several electrons at once is the mean of its steps. These levels weren't converged in the cell's size or checked against measurements, and a d or f level can depend strongly on the functional from which G₀W₀ starts.", "host's_gap_eV": 1.58, "levels": {"(−2/−3)": {"r²SCAN+rVV10's_level_as_percent_of_HSE06's_gap": 83, "doubt": "Our DFT code warned of this quasiparticle, or it mixes several of r²SCAN's orbitals.", "G₀W₀'s_level_above_its_valence_band_eV": 1.48, "as_percent_of_its_gap": 93, "steps": [{"from_charge": -3, "to_charge": -2, "G₀W₀'s_level_with_the_atoms_held_eV": 1.53, "r²SCAN+rVV10's_relaxation_energy_eV": 0.04, "change_in_a_larger_supercell_eV": -0.09}]}}}}, "HSE06": {"method": {"name": "HSE06 supercell at one k-point, with the atoms relaxed from where r²SCAN+rVV10 left them after a search in PBEsol, and corrected for its size, with r²SCAN+rVV10's changes of energy in a larger supercell of 114 atoms at four k-points", "program": "Our DFT code, after the semilocal runs in VASP 6.6.1, with our own scripts for the search, the relaxations and the size correction", "known_error": "As it's run here, against 18 measured levels of s and p elements on a site (13 in Si or Ge), this method was 0.08 eV off on average, or 9% of the gap (36% at worst), and mostly too high, where guessing mid-gap is 32% off. That passed our mark. The tests of the method as it's run here weren't blind: the calculation, and our rules for which values count, were refined after results on those cases had been seen, though nothing was fitted to them."}, "values": {"host_band_gap_eV": 1.59, "stable_charges": [0, -1, -2, -3], "transition_levels": [{"charges": "0/-1", "above_valence_band_eV": 0.13, "below_conduction_band_eV": 1.46}, {"charges": "-1/-2", "above_valence_band_eV": 0.75, "below_conduction_band_eV": 0.84}, {"charges": "-2/-3", "above_valence_band_eV": 1.23, "below_conduction_band_eV": 0.36}], "capture_of_a_carrier": {"check_of_the_relaxation_energy": {"method": "r²SCAN+rVV10 in VASP, on its own structures, corrected for each cell's size", "in_the_first_supercell_at_one_k_point_eV": 0.03, "in_114_atoms_with_four_k_points_eV": 0.03}, "charge_before": -1, "captures": "electron", "zero_phonon_line_eV": 0.84, "relaxation_energy_eV": 0.03, "mean_phonon_energy_meV": null, "huang_rhys_factor": null, "classical_barrier_to_nonradiative_capture_eV": null, "emission_peak_if_radiative_eV": 0.81, "emission_width_at_300_K_eV": 0.1}}}, "DD-RSH-CAM": {"method": {"name": "DD-RSH-CAM supercell at one k-point, with the atoms relaxed from where r²SCAN+rVV10 left them after a search in PBEsol, and corrected for its size, with r²SCAN+rVV10's changes of energy in a larger supercell of 114 atoms at four k-points", "program": "Our DFT code, after the semilocal runs in VASP 6.6.1, with our own scripts for the search, the relaxations and the size correction", "known_error": "As it's run here, against 16 measured levels of s and p elements on a site (13 in Si or Ge), this method was 0.10 eV off on average, or 10% of the gap (42% at worst), and mostly too high, where guessing mid-gap is 31% off. That passed our mark. It gave no value for 2 more. The tests of the method as it's run here weren't blind: the calculation, and our rules for which values count, were refined after results on those cases had been seen, though nothing was fitted to them."}, "values": {"host_band_gap_eV": 1.62, "stable_charges": [0, -1, -2, -3], "transition_levels": [{"charges": "0/-1", "above_valence_band_eV": 0.19, "below_conduction_band_eV": 1.43}, {"charges": "-1/-2", "above_valence_band_eV": 0.8, "below_conduction_band_eV": 0.82}, {"charges": "-2/-3", "above_valence_band_eV": 1.27, "below_conduction_band_eV": 0.35}], "capture_of_a_carrier": {"check_of_the_relaxation_energy": {"method": "r²SCAN+rVV10 in VASP, on its own structures, corrected for each cell's size", "in_the_first_supercell_at_one_k_point_eV": 0.03, "in_114_atoms_with_four_k_points_eV": 0.03}, "charge_before": -1, "captures": "electron", "zero_phonon_line_eV": 0.82, "relaxation_energy_eV": 0.04, "mean_phonon_energy_meV": null, "huang_rhys_factor": null, "classical_barrier_to_nonradiative_capture_eV": null, "emission_peak_if_radiative_eV": 0.78, "emission_width_at_300_K_eV": 0.1}}}}, "agreement": "The functionals r²SCAN+rVV10, HSE06 and DD-RSH-CAM agree that this defect can turn negative (an acceptor level), and that it is stable at a charge of 0, −1, −2 and −3. A level counts here however deep it is, and needn't dope the crystal. Of the levels that can be compared, (0/−1) differs most: r²SCAN+rVV10, HSE06 and DD-RSH-CAM put it 17%, 8% and 12% of the way up their gaps, and differ by 9% of the gap. These results aren't independent: the hybrids start from r²SCAN+rVV10's structures and spins, or from each other's, and try no other charge, and r²SCAN+rVV10 takes HSE06's band edges.", "formation_energy_from_the_elements_in_mid_gap": {"about": "The guest comes from its element at 0 K, and any atom that it replaces returns to its own, so no compound limits their chemical potentials. The Fermi level is in the middle of HSE06's gap, and each method has its own lowest charge there. The elements have r²SCAN's structures and magnetic orders in each method, but for weak moments and moves worth under 0.05 eV, and any change that r²SCAN found in a larger supercell is added in each. Unless it's noted otherwise, the r²SCAN and rev-vdW-DF2 values are VASP's, shifted by our DFT code's difference from it on single points in r²SCAN. The HSE06 value comes from the same code and supercells as its levels, with no dispersion forces. The rev-vdW-DF2 value comes from single points in VASP on r²SCAN's structures and spins, at each charge within 0.5 eV of the lowest in r²SCAN. HSE06's and rev-vdW-DF2's formation energies haven't been checked against measurements. The charge in mid-gap is −1 in r²SCAN+rVV10, −2 in HSE06, −1 in rev-vdW-DF2. HSE06's value rests on elemental W, and a hybrid is poorly suited to a metal with partly filled d bands.", "r²SCAN+rVV10": {"program": "VASP, shifted towards our DFT code", "charge": -1, "energy_eV": 4.52}, "HSE06": {"program": "our DFT code", "charge": -2, "energy_eV": 5.02, "by_charge_with_fermi_level_at_valence_band_top_eV": {"0": 5.73, "−1": 5.86, "−2": 6.61, "−3": 7.83}}, "rev-vdW-DF2": {"program": "VASP, shifted towards our DFT code", "charge": -1, "energy_eV": 4.61}, "agreement": {"on_the_sign": "they agree", "spread_eV": 0.5, "spread_as_percent_of_the_mean_size": 11}}, "explaining_quantities": {"about": "These are for the first supercell, and the charges that came out stable, except those whose energy is only an estimate. Each functional relaxes from the last one's structure, and stops once it's predicted to gain under 8 meV more (16 in r²SCAN, after its first step), so distances may be a few hundredths of an Å off its own minimum, or still the last one's. One k-point can split bonds that should be equal, by as much as 6% for a soft centre in a narrow gap, and so a splitting of that size doesn't show a real distortion. A guest's move off its site may be false too. Orbitals are Kohn–Sham ones at the supercell's one k-point, which misses the band edges, and count from that functional's own valence-band top with no correction for the cell's charge, so they aren't transition levels. The nearest atoms needn't all be bonded.", "host_band_edges_on_r²SCAN+rVV10's_structure_with_the_mean_potentials_aligned": {"r²SCAN+rVV10": {"valence_band_top_eV": 0.0, "conduction_band_bottom_eV": 1.15}, "HSE06": {"valence_band_top_eV": -0.25, "conduction_band_bottom_eV": 1.33}}, "host_static_permittivity_in_r²SCAN_principal_values": [5.4, 13.3, 13.3], "r²SCAN+rVV10": {"moments_and_shares": "within VASP's atomic spheres", "nearest_atoms_of_the_replaced_atom_Å": {"S": [2.4, 2.4, 2.41, 2.41, 2.41, 2.41]}, "by_charge": {"0": {"no_atom_moved_in_this_functional": true, "nearest_atoms_Å": {"S": [2.53, 2.53, 2.57, 2.57, 2.57, 2.57], "W": [3.16, 3.16]}, "guest_off_its_site_Å": 0.04, "largest_move_of_a_host_atom_Å": 0.2, "the_cell's_moment_μB": 1, "moment_on_the_guest_μB": 0.0, "highest_filled_orbital": {"eV": -0.3, "percent_on_the_guest": 0}, "lowest_empty_orbital": {"eV": -0.06, "percent_on_the_guest": 0}}, "-1": {"is_settled": false, "no_atom_moved_in_this_functional": true, "nearest_atoms_Å": {"S": [2.54, 2.54, 2.55, 2.55, 2.55, 2.55]}, "guest_off_its_site_Å": 0.01, "largest_move_of_a_host_atom_Å": 0.17, "the_cell's_moment_μB": 2, "moment_on_the_guest_μB": 0.0, "highest_filled_orbital": {"eV": 0.07, "percent_on_the_guest": 0}, "lowest_empty_orbital": {"eV": 0.42, "percent_on_the_guest": 0}}, "-2": {"no_atom_moved_in_this_functional": true, "nearest_atoms_Å": {"S": [2.53, 2.53, 2.56, 2.56, 2.56, 2.56]}, "guest_off_its_site_Å": 0.04, "largest_move_of_a_host_atom_Å": 0.19, "the_cell's_moment_μB": 1, "moment_on_the_guest_μB": 0.0, "highest_filled_orbital": {"eV": 0.56, "percent_on_the_guest": 0}, "lowest_empty_orbital": {"eV": 0.92, "percent_on_the_guest": 0}}, "-3": {"is_settled": false, "no_atom_moved_in_this_functional": true, "nearest_atoms_Å": {"S": [2.53, 2.54, 2.54, 2.54, 2.54, 2.54]}, "guest_off_its_site_Å": 0.01, "largest_move_of_a_host_atom_Å": 0.16, "the_cell's_moment_μB": 0, "highest_filled_orbital": {"eV": 0.97, "percent_on_the_guest": 0}, "lowest_empty_orbital": {"eV": 1.35, "percent_on_the_guest": 0}}}}, "HSE06": {"moments_and_shares": "Hirshfeld's and Voronoi's, in our DFT code", "nearest_atoms_of_the_replaced_atom_Å": {"S": [2.39, 2.39, 2.4, 2.4, 2.4, 2.4]}, "by_charge": {"0": {"nearest_atoms_Å": {"S": [2.53, 2.53, 2.56, 2.56, 2.56, 2.56]}, "guest_off_its_site_Å": 0.04, "largest_move_of_a_host_atom_Å": 0.2, "the_cell's_moment_μB": 1, "moment_on_the_guest_μB": 0.01, "highest_filled_orbital": {"eV": -0.4, "percent_on_the_guest": 2}, "lowest_empty_orbital": {"eV": 0.25, "percent_on_the_guest": 2}}, "-1": {"nearest_atoms_Å": {"S": [2.53, 2.53, 2.54, 2.54, 2.54, 2.55]}, "guest_off_its_site_Å": 0.01, "largest_move_of_a_host_atom_Å": 0.17, "the_cell's_moment_μB": 2, "moment_on_the_guest_μB": 0.03, "highest_filled_orbital": {"eV": 0.01, "percent_on_the_guest": 2}, "lowest_empty_orbital": {"eV": 0.81, "percent_on_the_guest": 2}}, "-2": {"nearest_atoms_Å": {"S": [2.53, 2.53, 2.55, 2.55, 2.55, 2.55]}, "guest_off_its_site_Å": 0.04, "largest_move_of_a_host_atom_Å": 0.19, "the_cell's_moment_μB": 1, "moment_on_the_guest_μB": 0.02, "highest_filled_orbital": {"eV": 0.56, "percent_on_the_guest": 3}, "lowest_empty_orbital": {"eV": 1.38, "percent_on_the_guest": 3}}, "-3": {"no_atom_moved_in_this_functional": true, "nearest_atoms_Å": {"S": [2.53, 2.53, 2.53, 2.53, 2.54, 2.54]}, "guest_off_its_site_Å": 0.01, "largest_move_of_a_host_atom_Å": 0.16, "the_cell's_moment_μB": 0, "highest_filled_orbital": {"eV": 1.05, "percent_on_the_guest": 3}, "lowest_empty_orbital": {"eV": 1.78, "percent_on_the_guest": 1}}}}, "DD-RSH-CAM": {"moments_and_shares": "Hirshfeld's and Voronoi's, in our DFT code", "nearest_atoms_of_the_replaced_atom_Å": {"S": [2.39, 2.39, 2.4, 2.4, 2.4, 2.4]}, "by_charge": {"0": {"nearest_atoms_Å": {"S": [2.53, 2.53, 2.56, 2.56, 2.56, 2.56]}, "guest_off_its_site_Å": 0.04, "largest_move_of_a_host_atom_Å": 0.2, "the_cell's_moment_μB": 1, "moment_on_the_guest_μB": 0.01, "highest_filled_orbital": {"eV": -0.36, "percent_on_the_guest": 2}, "lowest_empty_orbital": {"eV": 0.33, "percent_on_the_guest": 3}}, "-1": {"nearest_atoms_Å": {"S": [2.53, 2.53, 2.54, 2.54, 2.55, 2.55]}, "guest_off_its_site_Å": 0.01, "largest_move_of_a_host_atom_Å": 0.17, "the_cell's_moment_μB": 2, "moment_on_the_guest_μB": 0.03, "highest_filled_orbital": {"eV": 0.04, "percent_on_the_guest": 2}, "lowest_empty_orbital": {"eV": 0.87, "percent_on_the_guest": 2}}, "-2": {"no_atom_moved_in_this_functional": true, "nearest_atoms_Å": {"S": [2.53, 2.53, 2.55, 2.55, 2.55, 2.55]}, "guest_off_its_site_Å": 0.04, "largest_move_of_a_host_atom_Å": 0.19, "the_cell's_moment_μB": 1, "moment_on_the_guest_μB": 0.01, "highest_filled_orbital": {"eV": 0.58, "percent_on_the_guest": 2}, "lowest_empty_orbital": {"eV": 1.41, "percent_on_the_guest": 3}}, "-3": {"no_atom_moved_in_this_functional": true, "nearest_atoms_Å": {"S": [2.53, 2.53, 2.53, 2.53, 2.54, 2.54]}, "guest_off_its_site_Å": 0.01, "largest_move_of_a_host_atom_Å": 0.16, "the_cell's_moment_μB": 0, "highest_filled_orbital": {"eV": 1.03, "percent_on_the_guest": 3}, "lowest_empty_orbital": {"eV": 1.83, "percent_on_the_guest": 1}}}}}, "structure": {"host": {"relaxed_in": "r²SCAN+rVV10", "relaxed_by": "our DFT code", "cell": {"a": 3.17, "c": 12.494}, "sites": [["W", "2c", "1/3", "2/3", 0.25], ["S", "4f", "1/3", "2/3", 0.6249]], "starting_structure": "a measured one from the Crystallography Open Database"}, "defect_in_r²SCAN+rVV10": {"supercell_vectors_Å": [[9.511, 0.0, 0.0], [4.756, 8.237, 0.0], [0.0, 0.0, 12.494]], "the_16_nearest_atoms_from_the_guest_by_charge_Å": {"0": [["S", -1.7, -0.99, 1.6], ["S", -1.71, -0.99, -1.59], ["S", 1.71, -1.05, -1.6], ["S", -0.05, 2.01, -1.6], ["S", -0.05, 2.0, 1.61], ["S", 1.7, -1.05, 1.61], ["W", 1.49, 2.79, 0.01], ["W", 3.16, -0.11, 0.01], ["W", -3.22, -0.06, 0.01], ["W", -1.65, -2.77, 0.0], ["W", -1.64, 2.81, 0.01], ["W", 1.62, -2.83, 0.0], ["S", 3.09, 1.78, -1.52], ["S", 3.09, 1.78, 1.54], ["S", -3.19, 1.81, -1.54], ["S", -3.19, 1.81, 1.55]], "-1, not settled": [["S", -1.71, -0.99, 1.6], ["S", -1.71, -0.99, -1.6], ["S", 1.71, -1.01, 1.59], ["S", -0.01, 1.99, 1.59], ["S", 1.71, -1.01, -1.6], ["S", -0.02, 1.99, -1.6], ["W", 3.19, -0.05, 0.0], ["W", 1.55, 2.79, 0.0], ["W", -3.2, -0.04, 0.0], ["W", -1.64, -2.76, 0.0], ["W", -1.57, 2.81, 0.0], ["W", 1.65, -2.77, 0.0], ["S", 3.15, 1.82, 1.53], ["S", 3.15, 1.82, -1.54], ["S", -3.16, 1.82, 1.54], ["S", 0.0, -3.64, 1.53]], "-2": [["S", -1.71, -0.99, 1.58], ["S", -1.71, -0.99, -1.58], ["S", 1.71, -1.03, 1.59], ["S", -0.03, 2.0, 1.6], ["S", 1.71, -1.03, -1.6], ["S", -0.03, 2.0, -1.6], ["W", 3.18, -0.09, 0.0], ["W", 1.51, 2.8, 0.0], ["W", -3.23, -0.05, 0.0], ["W", -1.65, -2.78, 0.0], ["W", -1.62, 2.8, 0.0], ["W", 1.62, -2.81, 0.0], ["S", 3.1, 1.79, 1.53], ["S", 3.1, 1.79, -1.53], ["S", -3.18, 1.81, 1.54], ["S", -3.18, 1.81, -1.54]], "-3, not settled": [["S", -1.71, -0.99, 1.58], ["S", -1.71, -0.99, -1.59], ["S", -0.01, 1.98, 1.58], ["S", 1.72, -1.0, 1.58], ["S", 1.71, -1.0, -1.59], ["S", -0.01, 1.98, -1.59], ["W", 3.2, -0.03, -0.01], ["W", 1.57, 2.79, 0.0], ["W", -3.21, -0.03, -0.01], ["W", -1.57, 2.82, -0.01], ["W", -1.64, -2.78, 0.0], ["W", 1.66, -2.77, -0.01], ["S", -3.15, 1.82, 1.53], ["S", 0.01, -3.64, 1.53], ["S", 0.01, -3.64, -1.54], ["S", -3.15, 1.83, -1.54]]}}}, "notes": {"on all the methods": ["Charges from +1 to −5 were calculated, in a supercell of 54 atoms whose images lie 9.5 Å apart. There, at one mean-value k-point, away from Γ, VASP relaxed 49 defect structures with PBEsol, and then, with r²SCAN+rVV10, the best at each charge that the defect held. A relaxation stops, often at its first step in the second functional, once it is predicted to gain under 4 meV more in the first or 8 meV in the second (16 after its first step), and that gain is counted. One that runs out of steps may have up to 50 meV left. The size correction (after Kumagai and Oba) uses a static permittivity of 5.4 to 13.3 by axis. That correction takes the crystal as uniform, and served for the search's comparisons of sites, structures and spins in PBEsol and r²SCAN+rVV10, and for relaxation energies. For the formation energies and levels it was then replaced, in each functional and supercell, by a like correction for a Gaussian charge in a stack of dielectric slabs, one for each layer, with 0.8 Å of vacuum between them and the same overall permittivities. That includes a dipole across the nearest gap between layers, whose size was matched to the far atoms' potentials. None of the tests against measurements used the slabs. Of the structures in PBEsol, 20 began from random distortions, at charges of 0, −1, −2, −3 and −4. Where PBEsol left other forms near the best there, the lowest few were relaxed in r²SCAN+rVV10 too. That stage found no clearly lower state that is counted.", "Only the nearest neighbours are listed, so longer bonds may be left out.", "Every value leaves out spin–orbit coupling, which in r²SCAN+rVV10 narrows the host's gap by 0.05 eV (4%).", "The host was relaxed with its symmetry kept. On a coarser k-mesh that both codes took, VASP's gap with the supercell's PAW files differs from our DFT code's in HSE06 by +0.033 eV (+2.1%), and in DD-RSH-CAM by +0.042 eV (+2.6%). The conduction-band bottom is set by our DFT code's gap, so depths below it from VASP's cells would change by as much against VASP's own.", "DD-RSH-CAM's share of exact exchange comes from the electronic permittivity in r²SCAN, and wasn't made self-consistent. Fitted to the screening in the random-phase approximation on r²SCAN's bands, its inverse range is 1.40 Å⁻¹.", "The search can still miss a lower structure. In 91 settled defects of a random sample, twelve further random starting structures at each charge that they held lowered the least energy at some Fermi level by over 0.1 eV in 11, in r²SCAN's first supercell. The median of those falls was 0.4 eV (17% of the gap), and the largest 1.9 eV. Counting unstable charges too, 27 of 424 states fell by over 0.1 eV. This record's values include no such further random structures.", "To scale any error here, 0.1 eV is 6.3% of this crystal's gap in HSE06. The tests and other runs of ours that the methods' notes cite mostly used earlier builds of the programs."], "on r²SCAN+rVV10": ["Aligned by the mean electrostatic potential, HSE06's valence-band top lies 0.25 eV below r²SCAN+rVV10's, and its conduction-band bottom 0.19 eV above r²SCAN+rVV10's, whose gap is 1.15 eV with the supercell's settings. Unless it is said below, a deep level stays put while those edges move, so its depth changes by that edge's shift.", "With r²SCAN+rVV10, VASP also relaxed the states that are stable or nearly so in a larger supercell, of 114 atoms whose images lie 13.8 Å apart, and corrected them likewise. That changed their energies by −0.25 eV at 0, −0.28 eV at −1, −0.26 eV at −2 and −0.36 eV at −3. In that cell they and the perfect crystal were last relaxed with four k-points in place of one, which by itself changed their energies by up to 0.04 eV. The results include those changes, while the structures and the relaxation that follows a capture are the first cell's. Any other charge takes the change of the nearest one that was repeated. Counting from the valence-band top, the first cell alone gave (0/−1) at 0.30 eV; (−1/−2) at 0.85 eV; (−2/−3) at 1.41 eV. A still larger cell might move the formation energy by up to as much again, either way.", "At a charge of −3, it has 6 S at 2.54 Å, where W had 6 S at 2.41 Å. At a charge of −2, with one unpaired electron and 75% of the atoms' spin on four W, it has 6 S at 2.53 to 2.56 Å, where W had 6 S at 2.41 Å. At a charge of −1, with two unpaired electrons and 81% of the atoms' spin on six W, it has 6 S at 2.55 Å, where W had 6 S at 2.41 Å. At a charge of 0, with one unpaired electron and 66% of the atoms' spin on four W, it has 6 S at 2.53 to 2.57 Å, where W had 6 S at 2.41 Å.", "At a charge of −2 the defect can capture a hole from the valence-band top, which frees 0.87 eV. The atoms then move, by 1.0 amu^½ Å in mass-weighted distance, and give 0.05 eV to phonons, so the emission peaks at 0.82 eV. They relax too little within the cell for the phonons' energy to be told from noise, but by a classical estimate the band is 0.12 eV wide at half its height at 300 K. As it came, that energy is 30 meV, for a Huang–Rhys factor of 1.6, which is only for information. The two states' parabolas cross 3.5 eV up, which is the classical barrier to capture without light. Any error in HSE06's gap passes into these energies. With so little relaxation the barrier can't be told from noise either. In our tests of an earlier version of this method in GaN, emission peaks were 0.15 to 0.9 eV too low, or 4 to 26% of its gap.", "Each layer's mean position in its plane was held, since in a supercell one defect can make whole layers slide, as it couldn't in a large crystal. The spin isn't settled, since in the first supercell, with no unpaired electrons the charge of −1 lies only about 0.01 eV higher than with two; and with two unpaired electrons the charge of −3 lies only about 0.08 eV higher than with none. That near the conduction-band bottom, and at so high a charge, (−2/−3) may not lie in the gap at all, given the error of the correction for the cell's size.", "These numbers aren't settled, and are only for information. With the Fermi level at the valence-band top, the formation energy came out at 5.04 eV at a charge of +1.", "At a charge of −4, where it isn't stable, the last carriers may be the band's own, which only so small a cell holds near the defect. The size correction reaches 2.4 eV in the first supercell, so the energy at a charge of −4 is less sure.", "The chemical potentials rest on energies at 0 K in r²SCAN+rVV10, by our DFT code, of the elements, the host and any competing phases, each relaxed within its symmetry and searched for lower magnetic states in small cells. Those phases were picked from lists of known and predicted crystals by earlier calculations and learned potentials' estimates, so one may have been missed. Unmeasured cells that seem to be only the host with a little of the guest weren't counted.", "The formation energy depends only on the difference between the two chemical potentials, and other pairs may give the same."], "on HSE06": ["Our DFT code then relaxed the perfect cell and nine of the defect's structures in HSE06, on the same lattice but without dispersion forces. The perfect cell's atoms moved by up to 0.01 Å, which gained 0.04 eV, and the defect's structures were given the same moves beforehand. The valence-band top and the gap of 1.59 eV are HSE06's by our DFT code for the crystal's own cell, whose atoms were relaxed likewise, but on a k-mesh and with its symmetry kept. That widened the gap by 0.01 eV.", "At each structure's end our DFT code searched for a lower electronic state, with the net spin free. The atoms were held in that search, so it can miss a state that is lower only once they have moved. For the states that count it found none more than 0.03 eV lower.", "With r²SCAN+rVV10, VASP also relaxed the states that are stable or nearly so in a larger supercell, of 114 atoms whose images lie 13.8 Å apart, and corrected them likewise. That changed their energies by −0.25 eV at 0, −0.28 eV at −1, −0.26 eV at −2 and −0.36 eV at −3. In that cell they and the perfect crystal were last relaxed with four k-points in place of one, which by itself changed their energies by up to 0.04 eV. HSE06 wasn't run in that cell, and its energies at those charges are given the same changes. Any other charge takes the change of the nearest one that was repeated.", "As the Fermi level rises through the gap, the defect's charge goes from 0 to −1, then −2, then −3. (0/−1) lies 0.13 eV above the valence-band top and 1.46 eV below the conduction-band bottom. (−1/−2) lies 0.75 eV above the valence-band top and 0.84 eV below the conduction-band bottom. (−2/−3) lies 1.23 eV above the valence-band top and 0.36 eV below the conduction-band bottom. No positive state was found to be stable in the gap (though the crossing (+1/0) lies only 0.29 eV inside the valence band).", "Counting from the valence-band top, the study from r²SCAN+rVV10's energies, in HSE06's gap of 1.58 eV on r²SCAN's structure, has (0/−1) at 0.27 eV; (−1/−2) at 0.87 eV; (−2/−3) at 1.32 eV.", "At a charge of −3, it has 6 S at 2.53 Å, where W had 6 S at 2.40 Å. At a charge of −2, with one unpaired electron and 69% of the atoms' spin on four W, it has 6 S at 2.53 to 2.55 Å, where W had 6 S at 2.40 Å. At a charge of −1, with two unpaired electrons and 71% of the atoms' spin on six W, it has 6 S at 2.54 Å, where W had 6 S at 2.40 Å. At a charge of 0, with one unpaired electron and 62% of the atoms' spin on four W, it has 6 S at 2.53 to 2.56 Å, where W had 6 S at 2.40 Å.", "The defect's own relaxation in HSE06 gained 0.01 eV at +1, 0.01 eV at 0, 0.01 eV at −1, 0.01 eV at −2, 0.00 eV at −3 and 0.03 eV at −4.", "At a charge of −1 the defect can capture an electron from the conduction-band bottom, which frees 0.84 eV. The atoms then move, by 0.9 amu^½ Å in mass-weighted distance, and give 0.03 eV to phonons, so the emission peaks at 0.81 eV. They relax too little within the cell for the phonons' energy to be told from noise, but by a classical estimate the band is 0.10 eV wide at half its height at 300 K. As it came, that energy is 31 meV, for a Huang–Rhys factor of 1.0, which is only for information. The two states' parabolas cross 5.1 eV up, which is the classical barrier to capture without light. Any error in HSE06's gap passes into these energies. With so little relaxation the barrier can't be told from noise either. This hybrid's light, as it's calculated here, wasn't checked against measurement.", "Each layer's mean position in its plane was held, since in a supercell one defect can make whole layers slide, as it couldn't in a large crystal."], "on DD-RSH-CAM": ["Our DFT code then relaxed the perfect cell and nine of the defect's structures in DD-RSH-CAM, on the same lattice but without dispersion forces. The perfect cell's atoms moved by up to 0.01 Å, which gained 0.03 eV, and the defect's structures were given the same moves beforehand. The valence-band top and the gap of 1.62 eV are DD-RSH-CAM's by our DFT code for the crystal's own cell, whose atoms were relaxed likewise, but on a k-mesh and with its symmetry kept. That widened the gap by 0.01 eV. DD-RSH-CAM's share of exact exchange falls from 100% at short range to 9% at long range, which is the inverse of the crystal's electronic permittivity, and is half way between at 0.3 Å. Where a band edge is made of d levels whose shell isn't full, DD-RSH-CAM's gap can be far too wide: by 1 to 3 eV in the monoxides from MnO to NiO (Liu et al., 2020, J. Phys.: Condens. Matter 32, 015502). In our tests it is 0.7 eV too wide in TiO₂, whose shell is empty, and in LiCoO₂, whose cobalt has no moment, it is 6.5 eV where HSE06 gives 4.2.", "At each structure's end our DFT code searched for a lower electronic state, with the net spin free. The atoms were held in that search, so it can miss a state that is lower only once they have moved. For the states that count it found none more than 0.03 eV lower.", "With r²SCAN+rVV10, VASP also relaxed the states that are stable or nearly so in a larger supercell, of 114 atoms whose images lie 13.8 Å apart, and corrected them likewise. That changed their energies by −0.25 eV at 0, −0.28 eV at −1, −0.26 eV at −2 and −0.36 eV at −3. In that cell they and the perfect crystal were last relaxed with four k-points in place of one, which by itself changed their energies by up to 0.04 eV. DD-RSH-CAM wasn't run in that cell, and its energies at those charges are given the same changes. Any other charge takes the change of the nearest one that was repeated.", "As the Fermi level rises through the gap, the defect's charge goes from 0 to −1, then −2, then −3. (0/−1) lies 0.19 eV above the valence-band top and 1.43 eV below the conduction-band bottom. (−1/−2) lies 0.80 eV above the valence-band top and 0.82 eV below the conduction-band bottom. (−2/−3) lies 1.27 eV above the valence-band top and 0.35 eV below the conduction-band bottom. No positive state was found to be stable in the gap (though the crossing (+1/0) lies only 0.21 eV inside the valence band).", "Counting from the valence-band top, the study from r²SCAN+rVV10's energies, in HSE06's gap of 1.6 eV, has (0/−1) at 0.27 eV; (−1/−2) at 0.87 eV; (−2/−3) at 1.32 eV. That puts (0/−1) 1.31 eV, (−1/−2) 0.71 eV and (−2/−3) 0.26 eV below HSE06's conduction-band bottom.", "At a charge of −3, it has 6 S at 2.53 Å, where W had 6 S at 2.40 Å. At a charge of −2, with one unpaired electron and 66% of the atoms' spin on four W, it has 6 S at 2.53 to 2.55 Å, where W had 6 S at 2.40 Å. At a charge of −1, with two unpaired electrons and 70% of the atoms' spin on six W, it has 6 S at 2.54 Å, where W had 6 S at 2.40 Å. At a charge of 0, with one unpaired electron and 62% of the atoms' spin on four W, it has 6 S at 2.53 to 2.56 Å, where W had 6 S at 2.40 Å.", "The defect's own relaxation in DD-RSH-CAM gained 0.01 eV at +1, 0.01 eV at 0, 0.01 eV at −1, 0.00 eV at −2, 0.00 eV at −3 and 0.00 eV at −4.", "At a charge of −1 the defect can capture an electron from the conduction-band bottom, which frees 0.82 eV. The atoms then move, by 1.0 amu^½ Å in mass-weighted distance, and give 0.04 eV to phonons, so the emission peaks at 0.78 eV. They relax too little within the cell for the phonons' energy to be told from noise, but by a classical estimate the band is 0.10 eV wide at half its height at 300 K. As it came, that energy is 28 meV, for a Huang–Rhys factor of 1.3, which is only for information. The two states' parabolas cross 4.3 eV up, which is the classical barrier to capture without light. Any error in DD-RSH-CAM's gap passes into these energies. With so little relaxation the barrier can't be told from noise either. This hybrid's light, as it's calculated here, wasn't checked against measurement.", "Each layer's mean position in its plane was held, since in a supercell one defect can make whole layers slide, as it couldn't in a large crystal."]}, "run_times": ["HSE06 single point, with a search for lower states, in our DFT code (54 atoms): 12 s on one H200.", "HSE06 relaxation, with a search for lower states, in our DFT code, 10 runs (54 atoms): 16 to 57 s each on one H200.", "HSE06 band edges of the host in our DFT code (6 atoms): 5 s on 16 vCPUs (AMD EPYC).", "HSE06 relaxation of the host's own cell in our DFT code (6 atoms): 15 s on 8 vCPUs (AMD EPYC).", "HSE06 band edges of the host in our DFT code (6 atoms): 19 s on 8 vCPUs (AMD EPYC).", "DD-RSH-CAM single point, with a search for lower states, in our DFT code (54 atoms): 22 s on one H200.", "DD-RSH-CAM relaxation, with a search for lower states, in our DFT code, 10 runs (54 atoms): 12 to 82 s each on one H200.", "DD-RSH-CAM band edges of the host in our DFT code (6 atoms): 8 s on 16 vCPUs (AMD EPYC).", "DD-RSH-CAM relaxation of the host's own cell in our DFT code (6 atoms): 13 s on 8 vCPUs (AMD EPYC).", "DD-RSH-CAM band edges of the host in our DFT code (6 atoms): 12 s on 8 vCPUs (AMD EPYC).", "HSE06 single point, with a search for lower states, in our DFT code (54 atoms): 47 s on one H100.", "DD-RSH-CAM single point, with a search for lower states, in our DFT code (54 atoms): 39 s on one H100.", "HSE06 single point of a reference in our DFT code, 2 runs (1 atoms): 14 to 32 s each on 8 vCPUs (AMD EPYC, Intel Xeon).", "r²SCAN+rVV10 single point, with a search for lower states, in our DFT code, 5 runs (54 atoms): 58 to 108 s each on 8 vCPUs (AMD EPYC, Intel Xeon).", "r²SCAN+rVV10 single point of a reference in our DFT code, 2 runs (1 atoms): 5 to 8 s each on 8 vCPUs (Intel Xeon).", "G₀W₀ of the host in our DFT code (6 atoms): 26 s on 16 vCPUs (Intel Xeon).", "G₀W₀ of a doped supercell in our DFT code (54 atoms): 51 s on 16 vCPUs (AMD EPYC)."]}